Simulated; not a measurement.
{"formula": "Hf2ZrNi4Bi2Sb2", "space_group": "I-42m", "property": "band gap", "method": {"name": "HSE06, without phonons or spin–orbit coupling, but for the values that name the coupling", "program": "dft", "known_error": "In our tests on eight compounds of Cr, Fe, Co or Ni without moments, HSE06's gap was always wider than the measured one, by 0.5 to 2.3 eV, about as much as it lay above plain r²SCAN's."}, "notes": ["The change that spin–orbit coupling makes to the gap is from HSE06 made self-consistent with it.", "Coordinates of k are in the reciprocal axes of the conventional cell."], "values": {"band_gap_eV": 0.81, "gap_type": "indirect", "valence_top_at": "Γ", "conduction_bottom_at": "zone-boundary point k = (0, 0, 1)", "least_direct_gap_eV": 1.21, "least_direct_gap_at": "Γ", "band_gap_with_spin_orbit_eV": 0.74, "least_direct_gap_with_spin_orbit_eV": 1.12}, "structure": {"cell": {"a": 6.141, "c": 11.959}, "sites": [["Hf", "4d", 0, 0.5, 0.25], ["Zr", "2a", 0, 0, 0], ["Ni", "8i", 0.2365, 0.2365, 0.1266], ["Bi", "4e", 0, 0, 0.2692], ["Sb", "4c", 0, 0.5, 0]], "relaxed_in": "r²SCAN", "starting_structure": "a calculated one from the Open Quantum Materials Database"}, "ground_state": {"method": "r²SCAN", "program": "dft", "energy_above_hull_meV_per_atom": 17, "band_gap_eV": 0.69, "band_gap_with_spin_orbit_eV": 0.65, "magnetic_order": "none"}, "notes_on_the_results": {"notes": ["The coupling changes the ground state's gap by at most a third, and on average narrows its direct gaps by under a third of the least one, so the bands are taken not to be inverted by it."]}, "run_times": {"this_property": ["HSE06 single point with band energies (11 atoms, 75 k-points, bands at 9 k-points): 39 s on 16 vCPUs (AMD EPYC).", "HSE06+SOC single point with band energies (11 atoms, 75 k-points, bands at 2 k-points): 4.0 min on 32 vCPUs (AMD EPYC).", "Together these used 2.3 vCPU-hours."]}}